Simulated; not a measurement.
{"material": "amorphous Y₀.₈Zr₀.₂O₀.₉₇N₀.₄₂ on GaN", "family": "amorphous insulators on GaN and silicon carbide", "design": {"channel": "GaN", "host": "Y", "guest": "Zr", "share": 0.2, "nitrogen": 0.3}, "what": "one periodic stack of amorphous Y₀.₈Zr₀.₂O₀.₉₇N₀.₄₂ and GaN(0001), with two interfaces", "formula": "Ga120Y36Zr9H18N142O48", "method": "Quenched from the melt with the learned potential PET-MAD, and partly relaxed in r²SCAN with the channel's inner planes held. The barriers use this stack's line-up, HSE06 edges for the channel, and dielectric-dependent PBE0 edges for the vibrating glass. The channel is two mirrored halves, whose backs are capped with hydrogen and face each other across a gap.", "check_against_measurements": {"summary": "Barriers for holes were compared with 18 photoemission values from three groups, mostly of simple oxides on GaN. A change of insulator within one group's values was 0.63 eV off, against 1.03 eV for predicting no change, but among the metal oxides alone it was hardly better than predicting no change. Barriers for electrons failed the same check (1.6 eV off, no better than no change), and oxynitrides, the interface's own dipole and the other properties are unchecked.", "properties": {"barrier for holes": {"bar": "missed, with an error in a change of 0.63 eV, where 0.5 was allowed and predicting no change gives 1.03", "least_change_taken_as_resolved": "0.65 eV"}}, "failed": {"barrier for electrons": "an error in a change of 1.63 eV, against a bar of 0.50 and 1.60 for predicting no change"}}, "known_limit": "Against 12 measured cases on GaN and SiC, ten of this method's conduction edges were within about 0.8 eV, as often high as low. MgO's was about 3 eV too low, and that of an oxide of Al and Ti 1.5 eV too high. So a change in the barrier for electrons between insulators was no better than predicting none.", "caveats": ["By our own rule, a cell is partly crystallised if its cations' strongest Bragg peak is over half a perfect crystal's. Glassy ones have 0.15 to 0.4 of it, and some lie between.", "The hybrid's gaps of these glasses can miss those of real films by about 2 eV either way. Silica's is 9.9 eV against a measured 8.9 (Afanas'ev and Stesmans, 2000), and MgO's barriers on GaN are 2.3 eV for holes and 0.1 for electrons, against a measured 1.2 and 2.8 (Supardan and colleagues, 2019)."], "quench_ps": 13.8, "partly_crystallised": false, "strongest_bragg_peak_of_the_cations": 0.314, "barriers_ev": {"electrons": 1.184, "holes": -0.559}, "r2scan_gap_at_one_k_point_ev": 1.158, "largest_force_left_ev_angstrom": 0.101, "structure_from_learned_potential": {"lattice_angstrom": [[9.567, 5.524, 0.0], [-9.567, 5.524, 0.0], [0.0, 0.0, 47.853]], "sites_fractional": [["Ga", 0.9985, 0.4995, 0.5772], ["Ga", 0.1728, 0.8304, 0.5893], ["Ga", 0.004, 0.002, 0.5895], ["Ga", 0.1697, 0.3424, 0.5859], ["Ga", 0.3408, 0.6706, 0.5757], ["Ga", 0.3354, 0.1642, 0.5881], ["Ga", 0.5039, 0.5011, 0.5867], ["Ga", 0.6701, 0.8362, 0.586], ["Ga", 0.5038, 0.0045, 0.586], ["Ga", 0.6661, 0.3355, 0.5865], ["Ga", 0.8313, 0.6708, 0.588], ["Ga", 0.834, 0.1712, 0.5872], ["N", 0.169, 0.6653, 0.5714], ["N", 0.3331, 0.9976, 0.5732], ["N", 0.1696, 0.1717, 0.5751], ["N", 0.3382, 0.5017, 0.5717], ["N", 0.5053, 0.839, 0.5715], ["N", 0.4985, 0.3324, 0.573], ["N", 0.6672, 0.6686, 0.5725], ["N", 0.8389, 0.0049, 0.5742], ["N", 0.6695, 0.1709, 0.5726], ["N", 0.8343, 0.5056, 0.5727], ["N", 0.0053, 0.835, 0.575], ["N", 0.9998, 0.3331, 0.5715], ["Ga", 0.1665, 0.6689, 0.5297], ["Ga", 0.3332, 0.0, 0.5326], ["Ga", 0.1671, 0.1659, 0.5332], ["Ga", 0.3342, 0.4972, 0.5306], ["Ga", 0.5042, 0.8376, 0.5304], ["Ga", 0.499, 0.3323, 0.5324], ["Ga", 0.6667, 0.6668, 0.5321], ["Ga", 0.8353, 0.001, 0.5328], ["Ga", 0.6674, 0.1676, 0.5321], ["Ga", 0.8303, 0.5007, 0.5311], ["Ga", 0.0007, 0.834, 0.5335], ["Ga", 0.9995, 0.3305, 0.5306], ["N", 0.0, 0.5, 0.5187], ["N", 0.1667, 0.8333, 0.5187], ["N", 0.0, 0.0, 0.5187], ["N", 0.1667, 0.3333, 0.5187], ["N", 0.3333, 0.6667, 0.5187], ["N", 0.3333, 0.1667, 0.5187], ["N", 0.5, 0.5, 0.5187], ["N", 0.6667, 0.8333, 0.5187], ["N", 0.5, 0.0, 0.5187], ["N", 0.6667, 0.3333, 0.5187], ["N", 0.8333, 0.6667, 0.5187], ["N", 0.8333, 0.1667, 0.5187], ["Ga", 0.0, 0.5, 0.4778], ["Ga", 0.1667, 0.8333, 0.4778], ["Ga", 0.0, 0.0, 0.4778], ["Ga", 0.1667, 0.3333, 0.4778], ["Ga", 0.3333, 0.6667, 0.4778], ["Ga", 0.3333, 0.1667, 0.4778], ["Ga", 0.5, 0.5, 0.4778], ["Ga", 0.6667, 0.8333, 0.4778], ["Ga", 0.5, 0.0, 0.4778], ["Ga", 0.6667, 0.3333, 0.4778], ["Ga", 0.8333, 0.6667, 0.4778], ["Ga", 0.8333, 0.1667, 0.4778], ["N", 0.1667, 0.6667, 0.4644], ["N", 0.3333, 1.0, 0.4644], ["N", 0.1667, 0.1667, 0.4644], ["N", 0.3333, 0.5, 0.4644], ["N", 0.5, 0.8333, 0.4644], ["N", 0.5, 0.3333, 0.4644], ["N", 0.6667, 0.6667, 0.4644], ["N", 0.8333, 1.0, 0.4644], ["N", 0.6667, 0.1667, 0.4644], ["N", 0.8333, 0.5, 0.4644], ["N", 0.0, 0.8333, 0.4644], ["N", 1.0, 0.3333, 0.4644], ["Ga", 0.1667, 0.6667, 0.4235], ["Ga", 0.3333, 1.0, 0.4235], ["Ga", 0.1667, 0.1667, 0.4235], ["Ga", 0.3333, 0.5, 0.4235], ["Ga", 0.5, 0.8333, 0.4235], ["Ga", 0.5, 0.3333, 0.4235], ["Ga", 0.6667, 0.6667, 0.4235], ["Ga", 0.8333, 1.0, 0.4235], ["Ga", 0.6667, 0.1667, 0.4235], ["Ga", 0.8333, 0.5, 0.4235], ["Ga", 0.0, 0.8333, 0.4235], ["Ga", 1.0, 0.3333, 0.4235], ["N", 0.0, 0.5, 0.4101], ["N", 0.1667, 0.8333, 0.4101], ["N", 0.0, 0.0, 0.4101], ["N", 0.1667, 0.3333, 0.4101], ["N", 0.3333, 0.6667, 0.4101], ["N", 0.3333, 0.1667, 0.4101], ["N", 0.5, 0.5, 0.4101], ["N", 0.6667, 0.8333, 0.4101], ["N", 0.5, 0.0, 0.4101], ["N", 0.6667, 0.3333, 0.4101], ["N", 0.8333, 0.6667, 0.4101], ["N", 0.8333, 0.1667, 0.4101], ["Ga", 0.0, 0.5, 0.3692], ["Ga", 0.1667, 0.8333, 0.3692], ["Ga", 0.0, 0.0, 0.3692], ["Ga", 0.1667, 0.3333, 0.3692], ["Ga", 0.3333, 0.6667, 0.3692], ["Ga", 0.3333, 0.1667, 0.3692], ["Ga", 0.5, 0.5, 0.3692], ["Ga", 0.6667, 0.8333, 0.3692], ["Ga", 0.5, 0.0, 0.3692], ["Ga", 0.6667, 0.3333, 0.3692], ["Ga", 0.8333, 0.6667, 0.3692], ["Ga", 0.8333, 0.1667, 0.3692], ["N", 0.1667, 0.6667, 0.3559], ["N", 0.3333, 1.0, 0.3559], ["N", 0.1667, 0.1667, 0.3559], ["N", 0.3333, 0.5, 0.3559], ["N", 0.5, 0.8333, 0.3559], ["N", 0.5, 0.3333, 0.3559], ["N", 0.6667, 0.6667, 0.3559], ["N", 0.8333, 1.0, 0.3559], ["N", 0.6667, 0.1667, 0.3559], ["N", 0.8333, 0.5, 0.3559], ["N", 0.0, 0.8333, 0.3559], ["N", 1.0, 0.3333, 0.3559], ["H", 0.3333, 1.0, 0.3345], ["H", 0.1667, 0.1667, 0.3345], ["H", 0.3333, 0.5, 0.3345], ["H", 0.5, 0.8333, 0.3345], ["H", 0.6667, 0.6667, 0.3345], ["H", 0.6667, 0.1667, 0.3345], ["H", 0.8333, 0.5, 0.3345], ["H", 0.0, 0.8333, 0.3345], ["H", 1.0, 0.3333, 0.3345], ["Ga", 0.9893, 0.5003, 0.9952], ["Ga", 0.1621, 0.8284, 0.0079], ["Ga", 0.0037, 0.0046, 0.9991], ["Ga", 0.1559, 0.3344, 0.9997], ["Ga", 0.3424, 0.6677, 0.9959], ["Ga", 0.325, 0.1643, 0.998], ["Ga", 0.4892, 0.4869, 0.0024], ["Ga", 0.6647, 0.831, 0.0049], ["Ga", 0.4892, 0.0023, 0.0016], ["Ga", 0.6648, 0.3328, 0.0021], ["Ga", 0.8179, 0.6752, 0.9959], ["Ga", 0.8129, 0.1504, 0.996], ["N", 0.1682, 0.6619, 0.0114], ["N", 0.3235, 0.9997, 0.0155], ["N", 0.1628, 0.1707, 0.0134], ["N", 0.3267, 0.4992, 0.0132], ["N", 0.4985, 0.8356, 0.013], ["N", 0.4933, 0.3232, 0.0148], ["N", 0.6547, 0.6609, 0.0147], ["N", 0.8331, 0.9973, 0.0131], ["N", 0.6597, 0.1615, 0.0141], ["N", 0.8295, 0.5104, 0.0118], ["N", 0.9942, 0.8323, 0.0122], ["N", 0.982, 0.3274, 0.0109], ["Ga", 0.1669, 0.6628, 0.0539], ["Ga", 0.3339, 0.0023, 0.0557], ["Ga", 0.1672, 0.1679, 0.0539], ["Ga", 0.332, 0.4998, 0.054], ["Ga", 0.4984, 0.8329, 0.0545], ["Ga", 0.4991, 0.3312, 0.0548], ["Ga", 0.6659, 0.6649, 0.0552], ["Ga", 0.8347, 0.0018, 0.0544], ["Ga", 0.6671, 0.1662, 0.0544], ["Ga", 0.8339, 0.5023, 0.053], ["Ga", 0.9969, 0.833, 0.0545], ["Ga", 0.9965, 0.3322, 0.0525], ["N", 0.0, 0.5, 0.0676], ["N", 0.1667, 0.8333, 0.0676], ["N", 0.0, 0.0, 0.0676], ["N", 0.1667, 0.3333, 0.0676], ["N", 0.3333, 0.6667, 0.0676], ["N", 0.3333, 0.1667, 0.0676], ["N", 0.5, 0.5, 0.0676], ["N", 0.6667, 0.8333, 0.0676], ["N", 0.5, 0.0, 0.0676], ["N", 0.6667, 0.3333, 0.0676], ["N", 0.8333, 0.6667, 0.0676], ["N", 0.8333, 0.1667, 0.0676], ["Ga", 0.0, 0.5, 0.1085], ["Ga", 0.1667, 0.8333, 0.1085], ["Ga", 0.0, 0.0, 0.1085], ["Ga", 0.1667, 0.3333, 0.1085], ["Ga", 0.3333, 0.6667, 0.1085], ["Ga", 0.3333, 0.1667, 0.1085], ["Ga", 0.5, 0.5, 0.1085], ["Ga", 0.6667, 0.8333, 0.1085], ["Ga", 0.5, 0.0, 0.1085], ["Ga", 0.6667, 0.3333, 0.1085], ["Ga", 0.8333, 0.6667, 0.1085], ["Ga", 0.8333, 0.1667, 0.1085], ["N", 0.1667, 0.6667, 0.1219], ["N", 0.3333, 1.0, 0.1219], ["N", 0.1667, 0.1667, 0.1219], ["N", 0.3333, 0.5, 0.1219], ["N", 0.5, 0.8333, 0.1219], ["N", 0.5, 0.3333, 0.1219], ["N", 0.6667, 0.6667, 0.1219], ["N", 0.8333, 1.0, 0.1219], ["N", 0.6667, 0.1667, 0.1219], ["N", 0.8333, 0.5, 0.1219], ["N", 0.0, 0.8333, 0.1219], ["N", 1.0, 0.3333, 0.1219], ["Ga", 0.1667, 0.6667, 0.1628], ["Ga", 0.3333, 1.0, 0.1628], ["Ga", 0.1667, 0.1667, 0.1628], ["Ga", 0.3333, 0.5, 0.1628], ["Ga", 0.5, 0.8333, 0.1628], ["Ga", 0.5, 0.3333, 0.1628], ["Ga", 0.6667, 0.6667, 0.1628], ["Ga", 0.8333, 1.0, 0.1628], ["Ga", 0.6667, 0.1667, 0.1628], ["Ga", 0.8333, 0.5, 0.1628], ["Ga", 0.0, 0.8333, 0.1628], ["Ga", 1.0, 0.3333, 0.1628], ["N", 0.0, 0.5, 0.1762], ["N", 0.1667, 0.8333, 0.1762], ["N", 0.0, 0.0, 0.1762], ["N", 0.1667, 0.3333, 0.1762], ["N", 0.3333, 0.6667, 0.1762], ["N", 0.3333, 0.1667, 0.1762], ["N", 0.5, 0.5, 0.1762], ["N", 0.6667, 0.8333, 0.1762], ["N", 0.5, 0.0, 0.1762], ["N", 0.6667, 0.3333, 0.1762], ["N", 0.8333, 0.6667, 0.1762], ["N", 0.8333, 0.1667, 0.1762], ["Ga", 0.0, 0.5, 0.2171], ["Ga", 0.1667, 0.8333, 0.2171], ["Ga", 0.0, 0.0, 0.2171], ["Ga", 0.1667, 0.3333, 0.2171], ["Ga", 0.3333, 0.6667, 0.2171], ["Ga", 0.3333, 0.1667, 0.2171], ["Ga", 0.5, 0.5, 0.2171], ["Ga", 0.6667, 0.8333, 0.2171], ["Ga", 0.5, 0.0, 0.2171], ["Ga", 0.6667, 0.3333, 0.2171], ["Ga", 0.8333, 0.6667, 0.2171], ["Ga", 0.8333, 0.1667, 0.2171], ["N", 0.1667, 0.6667, 0.2305], ["N", 0.3333, 1.0, 0.2305], ["N", 0.1667, 0.1667, 0.2305], ["N", 0.3333, 0.5, 0.2305], ["N", 0.5, 0.8333, 0.2305], ["N", 0.5, 0.3333, 0.2305], ["N", 0.6667, 0.6667, 0.2305], ["N", 0.8333, 1.0, 0.2305], ["N", 0.6667, 0.1667, 0.2305], ["N", 0.8333, 0.5, 0.2305], ["N", 0.0, 0.8333, 0.2305], ["N", 1.0, 0.3333, 0.2305], ["H", 0.3333, 1.0, 0.2518], ["H", 0.1667, 0.1667, 0.2518], ["H", 0.3333, 0.5, 0.2518], ["H", 0.5, 0.8333, 0.2518], ["H", 0.6667, 0.6667, 0.2518], ["H", 0.6667, 0.1667, 0.2518], ["H", 0.8333, 0.5, 0.2518], ["H", 0.0, 0.8333, 0.2518], ["H", 1.0, 0.3333, 0.2518], ["O", 0.1612, 0.3916, 0.6223], ["N", 0.3028, 0.1373, 0.786], ["O", 0.6915, 0.8545, 0.6836], ["O", 0.6573, 0.8403, 0.6238], ["O", 0.0138, 0.0219, 0.9602], ["N", 0.2093, 0.5737, 0.8497], ["Y", 0.4929, 0.3358, 0.6519], ["Y", 0.8002, 0.2965, 0.9323], ["N", 0.4505, 0.6516, 0.7374], ["Y", 0.6893, 0.0104, 0.6509], ["O", 0.4275, 0.0794, 0.7367], ["N", 0.7853, 0.735, 0.9583], ["Y", 0.5661, 0.6262, 0.9375], ["O", 0.3492, 0.148, 0.6265], ["N", 0.9911, 0.5211, 0.9559], ["N", 0.1472, 0.4146, 0.7391], ["O", 0.518, 0.9197, 0.8529], ["Y", 0.505, 0.2962, 0.9402], ["O", 0.362, 0.8227, 0.788], ["Y", 0.7519, 0.312, 0.8218], ["Zr", 0.0283, 0.2736, 0.8791], ["O", 0.8949, 0.6616, 0.6835], ["O", 0.6787, 0.8888, 0.8013], ["Y", 0.1674, 0.1995, 0.9332], ["Zr", 0.0776, 0.9452, 0.8758], ["Y", 0.6883, 0.8991, 0.8706], ["O", 0.4263, 0.9732, 0.965], ["Zr", 0.5238, 0.5553, 0.7647], ["O", 0.0198, 0.0079, 0.6287], ["N", 0.6439, 0.8404, 0.9157], ["Y", 0.4185, 0.0207, 0.8744], ["O", 0.4951, 0.4568, 0.9652], ["N", 0.6858, 0.3219, 0.7404], ["Zr", 0.0685, 0.6508, 0.7001], ["O", 0.1817, 0.2878, 0.8497], ["O", 0.9403, 0.5432, 0.7313], ["O", 0.5187, 0.9992, 0.6237], ["N", 0.0528, 0.5178, 0.6697], ["O", 0.2594, 0.7408, 0.7216], ["Y", 0.3526, 0.9786, 0.6504], ["Y", 0.6132, 0.3735, 0.8795], ["Y", 0.5851, 0.9735, 0.7746], ["N", 0.7079, 0.0572, 0.7333], ["Zr", 0.8322, 0.966, 0.9382], ["O", 0.1532, 0.3507, 0.9613], ["Y", 0.1746, 0.5201, 0.9364], ["O", 0.9092, 0.2798, 0.8457], ["Y", 0.3326, 0.2111, 0.8318], ["O", 0.1679, 0.8819, 0.6851], ["O", 0.6734, 0.3109, 0.9644], ["O", 0.0891, 0.8174, 0.7622], ["O", 0.5293, 0.2057, 0.847], ["N", 0.3422, 0.5329, 0.791], ["Y", 0.1875, 0.2458, 0.7609], ["Y", 0.1016, 0.3972, 0.8156], ["O", 0.4966, 0.5016, 0.6247], ["O", 0.8964, 0.1426, 0.6777], ["Y", 0.9065, 0.3426, 0.7513], ["Y", 0.3663, 0.4863, 0.8714], ["O", 0.4971, 0.4549, 0.9059], ["Y", 0.2262, 0.9118, 0.7983], ["O", 0.3694, 0.8781, 0.9117], ["Zr", 0.5064, 0.8876, 0.9393], ["O", 0.4873, 0.4195, 0.8479], ["N", 0.3945, 0.6848, 0.956], ["O", 0.8159, 0.6829, 0.626], ["O", 0.5113, 0.9876, 0.6808], ["Y", 0.0788, 0.2089, 0.6508], ["O", 0.892, 0.9328, 0.8528], ["Y", 0.3506, 0.4529, 0.704], ["N", 0.3078, 0.1463, 0.9591], ["Y", 0.8306, 0.3645, 0.6525], ["O", 0.7578, 0.4633, 0.9145], ["N", 0.1831, 0.7888, 0.6274], ["O", 0.2729, 0.2859, 0.673], ["Zr", 0.2685, 0.6071, 0.7567], ["N", 0.9394, 0.4487, 0.792], ["O", 0.8648, 0.75, 0.805], ["Y", 0.8569, 0.0085, 0.7127], ["N", 0.9475, 0.1001, 0.9045], ["O", 0.6792, 0.3648, 0.6237], ["O", 0.3936, 0.6412, 0.6716], ["O", 0.0182, 0.1859, 0.7911], ["N", 0.7471, 0.0707, 0.9579], ["Y", 0.7155, 0.4986, 0.7113], ["N", 0.2111, 0.9698, 0.8432], ["Y", 0.9028, 0.6433, 0.9344], ["Y", 0.0075, 0.8107, 0.6485], ["O", 0.5573, 0.5079, 0.6838], ["O", 0.6115, 0.165, 0.7905], ["O", 0.7931, 0.5005, 0.8497], ["Zr", 0.6059, 0.1559, 0.7133], ["O", 0.5602, 0.6884, 0.8523], ["Y", 0.2003, 0.9666, 0.729], ["N", 0.2438, 0.0798, 0.9005], ["O", 0.6177, 0.452, 0.793], ["O", 0.7236, 0.6366, 0.7466], ["O", 0.9836, 0.4147, 0.8993], ["N", 0.043, 0.7674, 0.8975], ["Y", 0.4084, 0.7267, 0.826], ["O", 0.0744, 0.0701, 0.7302], ["N", 0.6513, 0.2967, 0.6803], ["O", 0.206, 0.385, 0.9045], ["N", 0.43, 0.375, 0.7431], ["Y", 0.8952, 0.9625, 0.8082], ["Y", 0.0205, 0.5827, 0.869], ["Y", 0.2431, 0.948, 0.936], ["O", 0.845, 0.1982, 0.6255], ["Y", 0.2263, 0.5972, 0.6423], ["O", 0.5825, 0.1894, 0.9062], ["Y", 0.4774, 0.8014, 0.7038], ["Y", 0.6811, 0.6018, 0.8298], ["Zr", 0.5121, 0.2594, 0.7667], ["Y", 0.636, 0.6776, 0.6525], ["Y", 0.8853, 0.6226, 0.7724]]}, "structure_after_r2scan": {"lattice_angstrom": [[9.567, 5.524, 0.0], [-9.567, 5.524, 0.0], [0.0, 0.0, 47.853]], "sites_fractional": [["Ga", 0.0006, 0.4996, 0.5784], ["Ga", 0.1728, 0.8277, 0.5897], ["Ga", 0.0051, 0.0011, 0.5905], ["Ga", 0.1709, 0.3399, 0.5856], ["Ga", 0.3412, 0.6704, 0.5765], ["Ga", 0.3365, 0.1627, 0.5887], ["Ga", 0.5037, 0.4997, 0.5871], ["Ga", 0.6711, 0.8364, 0.5867], ["Ga", 0.5053, 0.0043, 0.5865], ["Ga", 0.6679, 0.3358, 0.587], ["Ga", 0.8313, 0.6704, 0.5884], ["Ga", 0.836, 0.1723, 0.5882], ["N", 0.1699, 0.6651, 0.5711], ["N", 0.3338, 0.9963, 0.5734], ["N", 0.1707, 0.1697, 0.575], ["N", 0.339, 0.5018, 0.5716], ["N", 0.5062, 0.8385, 0.5716], ["N", 0.4994, 0.3315, 0.5732], ["N", 0.6672, 0.6682, 0.5728], ["N", 0.8402, 0.0053, 0.5746], ["N", 0.6712, 0.1713, 0.5729], ["N", 0.8362, 0.506, 0.5729], ["N", 0.0056, 0.8346, 0.5751], ["N", 0.0012, 0.3331, 0.5716], ["Ga", 0.1664, 0.6686, 0.5301], ["Ga", 0.3332, 0.9999, 0.533], ["Ga", 0.1671, 0.1654, 0.5335], ["Ga", 0.3344, 0.4976, 0.5308], ["Ga", 0.5042, 0.8374, 0.5309], ["Ga", 0.4991, 0.3322, 0.5328], ["Ga", 0.6668, 0.6669, 0.5325], ["Ga", 0.8356, 0.0013, 0.5334], ["Ga", 0.6677, 0.1678, 0.5326], ["Ga", 0.8309, 0.501, 0.5317], ["Ga", 0.0008, 0.8341, 0.5339], ["Ga", 0.9993, 0.3307, 0.5311], ["N", 0.0, 0.5, 0.5187], ["N", 0.1667, 0.8333, 0.5187], ["N", 0.0, 0.0, 0.5187], ["N", 0.1667, 0.3333, 0.5187], ["N", 0.3333, 0.6667, 0.5187], ["N", 0.3333, 0.1667, 0.5187], ["N", 0.5, 0.5, 0.5187], ["N", 0.6667, 0.8333, 0.5187], ["N", 0.5, 0.0, 0.5187], ["N", 0.6667, 0.3333, 0.5187], ["N", 0.8333, 0.6667, 0.5187], ["N", 0.8333, 0.1667, 0.5187], ["Ga", 0.0, 0.5, 0.4778], ["Ga", 0.1667, 0.8333, 0.4778], ["Ga", 0.0, 0.0, 0.4778], ["Ga", 0.1667, 0.3333, 0.4778], ["Ga", 0.3333, 0.6667, 0.4778], ["Ga", 0.3333, 0.1667, 0.4778], ["Ga", 0.5, 0.5, 0.4778], ["Ga", 0.6667, 0.8333, 0.4778], ["Ga", 0.5, 0.0, 0.4778], ["Ga", 0.6667, 0.3333, 0.4778], ["Ga", 0.8333, 0.6667, 0.4778], ["Ga", 0.8333, 0.1667, 0.4778], ["N", 0.1667, 0.6667, 0.4644], ["N", 0.3333, 1.0, 0.4644], ["N", 0.1667, 0.1667, 0.4644], ["N", 0.3333, 0.5, 0.4644], ["N", 0.5, 0.8333, 0.4644], ["N", 0.5, 0.3333, 0.4644], ["N", 0.6667, 0.6667, 0.4644], ["N", 0.8333, 1.0, 0.4644], ["N", 0.6667, 0.1667, 0.4644], ["N", 0.8333, 0.5, 0.4644], ["N", 0.0, 0.8333, 0.4644], ["N", 1.0, 0.3333, 0.4644], ["Ga", 0.1667, 0.6667, 0.4235], ["Ga", 0.3333, 1.0, 0.4235], ["Ga", 0.1667, 0.1667, 0.4235], ["Ga", 0.3333, 0.5, 0.4235], ["Ga", 0.5, 0.8333, 0.4235], ["Ga", 0.5, 0.3333, 0.4235], ["Ga", 0.6667, 0.6667, 0.4235], ["Ga", 0.8333, 1.0, 0.4235], ["Ga", 0.6667, 0.1667, 0.4235], ["Ga", 0.8333, 0.5, 0.4235], ["Ga", 0.0, 0.8333, 0.4235], ["Ga", 1.0, 0.3333, 0.4235], ["N", 0.0, 0.5, 0.4101], ["N", 0.1667, 0.8333, 0.4101], ["N", 0.0, 0.0, 0.4101], ["N", 0.1667, 0.3333, 0.4101], ["N", 0.3333, 0.6667, 0.4101], ["N", 0.3333, 0.1667, 0.4101], ["N", 0.5, 0.5, 0.4101], ["N", 0.6667, 0.8333, 0.4101], ["N", 0.5, 0.0, 0.4101], ["N", 0.6667, 0.3333, 0.4101], ["N", 0.8333, 0.6667, 0.4101], ["N", 0.8333, 0.1667, 0.4101], ["Ga", 0.0, 0.5, 0.3692], ["Ga", 0.1667, 0.8333, 0.3692], ["Ga", 0.0, 0.0, 0.3692], ["Ga", 0.1667, 0.3333, 0.3692], ["Ga", 0.3333, 0.6667, 0.3692], ["Ga", 0.3333, 0.1667, 0.3692], ["Ga", 0.5, 0.5, 0.3692], ["Ga", 0.6667, 0.8333, 0.3692], ["Ga", 0.5, 0.0, 0.3692], ["Ga", 0.6667, 0.3333, 0.3692], ["Ga", 0.8333, 0.6667, 0.3692], ["Ga", 0.8333, 0.1667, 0.3692], ["N", 0.1667, 0.6667, 0.3559], ["N", 0.3333, 1.0, 0.3559], ["N", 0.1667, 0.1667, 0.3559], ["N", 0.3333, 0.5, 0.3559], ["N", 0.5, 0.8333, 0.3559], ["N", 0.5, 0.3333, 0.3559], ["N", 0.6667, 0.6667, 0.3559], ["N", 0.8333, 1.0, 0.3559], ["N", 0.6667, 0.1667, 0.3559], ["N", 0.8333, 0.5, 0.3559], ["N", 0.0, 0.8333, 0.3559], ["N", 1.0, 0.3333, 0.3559], ["H", 0.3333, 1.0, 0.3345], ["H", 0.1667, 0.1667, 0.3345], ["H", 0.3333, 0.5, 0.3345], ["H", 0.5, 0.8333, 0.3345], ["H", 0.6667, 0.6667, 0.3345], ["H", 0.6667, 0.1667, 0.3345], ["H", 0.8333, 0.5, 0.3345], ["H", 0.0, 0.8333, 0.3345], ["H", 1.0, 0.3333, 0.3345], ["Ga", 0.9947, 0.5028, 0.9957], ["Ga", 0.1655, 0.8288, 0.0077], ["Ga", 0.0055, 0.0047, 0.9994], ["Ga", 0.1584, 0.3345, 0.9998], ["Ga", 0.3459, 0.6683, 0.9961], ["Ga", 0.3277, 0.1637, 0.998], ["Ga", 0.492, 0.4874, 0.0019], ["Ga", 0.6666, 0.8324, 0.0042], ["Ga", 0.4913, 0.0012, 0.0013], ["Ga", 0.6687, 0.3327, 0.0016], ["Ga", 0.8212, 0.6746, 0.9956], ["Ga", 0.8144, 0.1496, 0.9965], ["N", 0.1721, 0.6633, 0.0121], ["N", 0.3266, 0.9998, 0.0155], ["N", 0.1655, 0.1711, 0.0135], ["N", 0.3294, 0.4988, 0.0132], ["N", 0.5006, 0.8359, 0.0134], ["N", 0.4972, 0.3242, 0.0146], ["N", 0.6573, 0.6618, 0.0143], ["N", 0.8356, 0.9976, 0.0135], ["N", 0.6613, 0.1612, 0.0142], ["N", 0.8323, 0.5099, 0.0119], ["N", 0.9972, 0.8326, 0.0123], ["N", 0.9844, 0.3275, 0.011], ["Ga", 0.1676, 0.6631, 0.0538], ["Ga", 0.3342, 0.0024, 0.0555], ["Ga", 0.1675, 0.1681, 0.0538], ["Ga", 0.3325, 0.4999, 0.0538], ["Ga", 0.4988, 0.8331, 0.0543], ["Ga", 0.4995, 0.3313, 0.0544], ["Ga", 0.6659, 0.665, 0.0547], ["Ga", 0.8347, 0.0016, 0.0543], ["Ga", 0.6669, 0.1662, 0.0543], ["Ga", 0.834, 0.5023, 0.0528], ["Ga", 0.9973, 0.833, 0.0542], ["Ga", 0.9967, 0.3322, 0.0525], ["N", 0.0, 0.5, 0.0676], ["N", 0.1667, 0.8333, 0.0676], ["N", 0.0, 0.0, 0.0676], ["N", 0.1667, 0.3333, 0.0676], ["N", 0.3333, 0.6667, 0.0676], ["N", 0.3333, 0.1667, 0.0676], ["N", 0.5, 0.5, 0.0676], ["N", 0.6667, 0.8333, 0.0676], ["N", 0.5, 0.0, 0.0676], ["N", 0.6667, 0.3333, 0.0676], ["N", 0.8333, 0.6667, 0.0676], ["N", 0.8333, 0.1667, 0.0676], ["Ga", 0.0, 0.5, 0.1085], ["Ga", 0.1667, 0.8333, 0.1085], ["Ga", 0.0, 0.0, 0.1085], ["Ga", 0.1667, 0.3333, 0.1085], ["Ga", 0.3333, 0.6667, 0.1085], ["Ga", 0.3333, 0.1667, 0.1085], ["Ga", 0.5, 0.5, 0.1085], ["Ga", 0.6667, 0.8333, 0.1085], ["Ga", 0.5, 0.0, 0.1085], ["Ga", 0.6667, 0.3333, 0.1085], ["Ga", 0.8333, 0.6667, 0.1085], ["Ga", 0.8333, 0.1667, 0.1085], ["N", 0.1667, 0.6667, 0.1219], ["N", 0.3333, 1.0, 0.1219], ["N", 0.1667, 0.1667, 0.1219], ["N", 0.3333, 0.5, 0.1219], ["N", 0.5, 0.8333, 0.1219], ["N", 0.5, 0.3333, 0.1219], ["N", 0.6667, 0.6667, 0.1219], ["N", 0.8333, 1.0, 0.1219], ["N", 0.6667, 0.1667, 0.1219], ["N", 0.8333, 0.5, 0.1219], ["N", 0.0, 0.8333, 0.1219], ["N", 1.0, 0.3333, 0.1219], ["Ga", 0.1667, 0.6667, 0.1628], ["Ga", 0.3333, 1.0, 0.1628], ["Ga", 0.1667, 0.1667, 0.1628], ["Ga", 0.3333, 0.5, 0.1628], ["Ga", 0.5, 0.8333, 0.1628], ["Ga", 0.5, 0.3333, 0.1628], ["Ga", 0.6667, 0.6667, 0.1628], ["Ga", 0.8333, 1.0, 0.1628], ["Ga", 0.6667, 0.1667, 0.1628], ["Ga", 0.8333, 0.5, 0.1628], ["Ga", 0.0, 0.8333, 0.1628], ["Ga", 1.0, 0.3333, 0.1628], ["N", 0.0, 0.5, 0.1762], ["N", 0.1667, 0.8333, 0.1762], ["N", 0.0, 0.0, 0.1762], ["N", 0.1667, 0.3333, 0.1762], ["N", 0.3333, 0.6667, 0.1762], ["N", 0.3333, 0.1667, 0.1762], ["N", 0.5, 0.5, 0.1762], ["N", 0.6667, 0.8333, 0.1762], ["N", 0.5, 0.0, 0.1762], ["N", 0.6667, 0.3333, 0.1762], ["N", 0.8333, 0.6667, 0.1762], ["N", 0.8333, 0.1667, 0.1762], ["Ga", 0.0, 0.5, 0.2171], ["Ga", 0.1667, 0.8333, 0.2171], ["Ga", 0.0, 0.0, 0.2171], ["Ga", 0.1667, 0.3333, 0.2171], ["Ga", 0.3333, 0.6667, 0.2171], ["Ga", 0.3333, 0.1667, 0.2171], ["Ga", 0.5, 0.5, 0.2171], ["Ga", 0.6667, 0.8333, 0.2171], ["Ga", 0.5, 0.0, 0.2171], ["Ga", 0.6667, 0.3333, 0.2171], ["Ga", 0.8333, 0.6667, 0.2171], ["Ga", 0.8333, 0.1667, 0.2171], ["N", 0.1667, 0.6667, 0.2305], ["N", 0.3333, 1.0, 0.2305], ["N", 0.1667, 0.1667, 0.2305], ["N", 0.3333, 0.5, 0.2305], ["N", 0.5, 0.8333, 0.2305], ["N", 0.5, 0.3333, 0.2305], ["N", 0.6667, 0.6667, 0.2305], ["N", 0.8333, 1.0, 0.2305], ["N", 0.6667, 0.1667, 0.2305], ["N", 0.8333, 0.5, 0.2305], ["N", 0.0, 0.8333, 0.2305], ["N", 1.0, 0.3333, 0.2305], ["H", 0.3333, 1.0, 0.2518], ["H", 0.1667, 0.1667, 0.2518], ["H", 0.3333, 0.5, 0.2518], ["H", 0.5, 0.8333, 0.2518], ["H", 0.6667, 0.6667, 0.2518], ["H", 0.6667, 0.1667, 0.2518], ["H", 0.8333, 0.5, 0.2518], ["H", 0.0, 0.8333, 0.2518], ["H", 1.0, 0.3333, 0.2518], ["O", 0.1675, 0.3866, 0.6219], ["N", 0.3191, 0.137, 0.7866], ["O", 0.7033, 0.8502, 0.6833], ["O", 0.6578, 0.8425, 0.6242], ["O", 0.0151, 0.0237, 0.9608], ["N", 0.2226, 0.5707, 0.8502], ["Y", 0.498, 0.3321, 0.652], ["Y", 0.8034, 0.287, 0.9308], ["N", 0.4641, 0.6447, 0.7373], ["Y", 0.6969, 0.0163, 0.6517], ["O", 0.4312, 0.0782, 0.7351], ["N", 0.7931, 0.7298, 0.9582], ["Y", 0.576, 0.6253, 0.9372], ["O", 0.3525, 0.1431, 0.6267], ["N", 0.0089, 0.5346, 0.957], ["N", 0.1602, 0.4116, 0.7411], ["O", 0.5309, 0.9161, 0.8534], ["Y", 0.5108, 0.2939, 0.9401], ["O", 0.3805, 0.8163, 0.7879], ["Y", 0.7619, 0.3127, 0.821], ["Zr", 0.0398, 0.278, 0.8794], ["O", 0.9013, 0.6065, 0.6774], ["O", 0.7042, 0.8992, 0.8042], ["Y", 0.1729, 0.1983, 0.9338], ["Zr", 0.0915, 0.9388, 0.8748], ["Y", 0.7015, 0.8961, 0.8702], ["O", 0.4274, 0.9663, 0.9651], ["Zr", 0.5384, 0.5485, 0.7641], ["O", 0.0238, 0.0069, 0.6294], ["N", 0.6507, 0.8398, 0.9157], ["Y", 0.4316, 0.0169, 0.8736], ["O", 0.4975, 0.4544, 0.9649], ["N", 0.6984, 0.3118, 0.7398], ["Zr", 0.0871, 0.6343, 0.6995], ["O", 0.192, 0.2851, 0.8504], ["O", 0.9539, 0.5445, 0.7311], ["O", 0.5207, 0.9988, 0.6239], ["N", 0.0822, 0.4938, 0.672], ["O", 0.2716, 0.7383, 0.7226], ["Y", 0.3543, 0.9713, 0.6505], ["Y", 0.6248, 0.3716, 0.8794], ["Y", 0.6028, 0.9678, 0.7761], ["N", 0.6951, 0.0249, 0.7319], ["Zr", 0.8363, 0.9689, 0.9382], ["O", 0.1559, 0.3504, 0.9616], ["Y", 0.1823, 0.5205, 0.9362], ["O", 0.9241, 0.2927, 0.8462], ["Y", 0.3436, 0.2108, 0.8318], ["O", 0.1589, 0.8571, 0.6859], ["O", 0.6821, 0.3109, 0.9641], ["O", 0.1048, 0.8155, 0.7649], ["O", 0.5414, 0.204, 0.8472], ["N", 0.3677, 0.5372, 0.7919], ["Y", 0.1983, 0.2354, 0.7604], ["Y", 0.1133, 0.3932, 0.8156], ["O", 0.4906, 0.4964, 0.6248], ["O", 0.9013, 0.1333, 0.6789], ["Y", 0.9252, 0.3476, 0.751], ["Y", 0.3757, 0.482, 0.8718], ["O", 0.5087, 0.4517, 0.9062], ["Y", 0.2531, 0.9155, 0.7985], ["O", 0.3765, 0.8764, 0.9114], ["Zr", 0.5127, 0.8853, 0.9392], ["O", 0.4968, 0.4155, 0.8484], ["N", 0.4041, 0.6844, 0.9568], ["O", 0.8152, 0.6845, 0.6261], ["O", 0.5094, 0.9763, 0.6802], ["Y", 0.0823, 0.2112, 0.6521], ["O", 0.9128, 0.9384, 0.8544], ["Y", 0.361, 0.4506, 0.7043], ["N", 0.312, 0.1432, 0.9594], ["Y", 0.843, 0.389, 0.6533], ["O", 0.77, 0.4579, 0.9139], ["N", 0.1797, 0.7781, 0.6275], ["O", 0.2793, 0.2831, 0.6732], ["Zr", 0.289, 0.6056, 0.758], ["N", 0.952, 0.4458, 0.7917], ["O", 0.8713, 0.7439, 0.8055], ["Y", 0.8629, 0.9976, 0.7129], ["N", 0.9434, 0.1135, 0.9065], ["O", 0.6836, 0.3706, 0.6238], ["O", 0.413, 0.6415, 0.672], ["O", 0.041, 0.1827, 0.7928], ["N", 0.7439, 0.0635, 0.9592], ["Y", 0.7266, 0.4884, 0.7109], ["N", 0.2289, 0.9668, 0.8431], ["Y", 0.9114, 0.6403, 0.9336], ["Y", 0.0062, 0.7988, 0.6493], ["O", 0.5694, 0.503, 0.6836], ["O", 0.619, 0.1575, 0.7906], ["O", 0.8021, 0.4982, 0.8495], ["Zr", 0.6127, 0.1472, 0.7131], ["O", 0.5736, 0.6849, 0.853], ["Y", 0.2049, 0.9485, 0.7293], ["N", 0.2445, 0.0764, 0.9009], ["O", 0.6298, 0.4431, 0.7925], ["O", 0.7401, 0.6316, 0.7459], ["O", 0.9975, 0.4193, 0.9004], ["N", 0.0537, 0.763, 0.8972], ["Y", 0.4214, 0.7209, 0.8266], ["O", 0.0782, 0.053, 0.7313], ["N", 0.6589, 0.2854, 0.6794], ["O", 0.217, 0.3836, 0.9051], ["N", 0.44, 0.3688, 0.743], ["Y", 0.9173, 0.9606, 0.8094], ["Y", 0.0288, 0.5768, 0.8684], ["Y", 0.2485, 0.9432, 0.9349], ["O", 0.8513, 0.2044, 0.6262], ["Y", 0.2442, 0.5872, 0.6428], ["O", 0.5912, 0.1851, 0.9069], ["Y", 0.4975, 0.8047, 0.7056], ["Y", 0.6863, 0.5941, 0.829], ["Zr", 0.5214, 0.2514, 0.7662], ["Y", 0.6283, 0.6738, 0.6527], ["Y", 0.901, 0.6231, 0.7727]]}, "definitions": "The barrier for holes is the channel's valence edge less the insulator's, and that for electrons is the insulator's conduction edge less the channel's. By our own rule, the glass's valence edge passes over one filled level for every 20 anions, which in oxides usually puts it 0.2 to 0.7 eV under the highest, and with nitrogen can put it further. Its conduction edge passes over up to as many empty levels that are spread over fewer than ten atoms.", "run_times": ["r²SCAN and HSE06 on the channel's crystal (4 atoms): 11 s on 16 vCPUs (Intel Xeon).", "melt, quench and vibrations of the glass with PET-MAD, 6 runs (98 atoms): 1,436 to 1,898 s each on 4 vCPUs (AMD EPYC).", "r²SCAN relaxation of the glass in the DFT code, 6 runs (98 atoms): 156 to 462 s each on 16 vCPUs (AMD EPYC, Intel Xeon).", "levels of the glass in the DFT code, once with HSE06 and twice with dielectric-dependent PBE0, 6 runs (98 atoms): 207 to 1,014 s each on 16 vCPUs (AMD EPYC).", "melt and quench of the insulator on the channel with PET-MAD, 10 runs (283 atoms): 673 to 2,018 s each on 16 vCPUs (AMD EPYC, Intel Xeon).", "r²SCAN relaxation of the stack in the DFT code, 10 runs (373 atoms): 338 to 889 s each on 16 vCPUs (AMD EPYC, Intel Xeon)."]}